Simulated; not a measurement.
{"formula": "NaBa2Cu3O6", "space_group": "Fmmm", "property": "magnetic ground state among collinear orders", "method": {"name": "r²SCAN", "program": "dft", "known_error": "On insulators without a U in our tests, it told rightly whether a magnet has a net moment or is an antiferromagnet in 124 of 135, missed measured ordered moments by 0.4 μB on average, and gave an order to 9 of 22 that really have none. Its competing phases and elements may have used any of our builds. Put on one zero, their energies agreed within 0.13 meV per atom in nine of ten, but about one magnetic run in fifty ended in another state."}, "notes": ["The moments are spins alone, and a site's is that within a sphere whose radius is about 0.4 of its atom's shortest bond.", "A label such as Cu2 counts that element's sites, in the structure's order."], "caution": "Some of these results are doubtful; see the notes after them.", "values": {"magnetic_order": "antiferromagnetic", "kind_of_order_is_decided_in_this_method": true, "net_moment_μB_per_formula_unit": 0.0, "site_moments_μB": {"Cu2": [0.59, -0.59], "O1": [0.21, -0.21], "O2": [0.11, -0.11]}, "list_of_orders": [{"order": "the ground state's order (spins opposed in none of the Cu2–Cu2 pairs at 2.54 Å, all at 3.35 Å, all at 4.28 Å and all at 5.94 Å)", "energy_meV_per_magnetic_atom": -3.9}, {"order": "spins opposed in none of the Cu2–Cu2 pairs at 2.54 Å, all at 3.35 Å, all at 4.28 Å and none at 5.94 Å", "energy_meV_per_magnetic_atom": -3.0}, {"order": "spins opposed in none of the Cu2–Cu2 pairs at 2.54 Å, none at 3.35 Å, all at 4.28 Å and all at 5.94 Å", "energy_meV_per_magnetic_atom": -2.9}, {"order": "spins opposed in none of the Cu2–Cu2 pairs at 2.54 Å, all at 3.35 Å, none at 4.28 Å and all at 5.94 Å", "energy_meV_per_magnetic_atom": -1.9}, {"order": "parallel spins", "energy_meV_per_magnetic_atom": 0}, {"order": "spins opposed in all of the Cu2–Cu2 pairs at 2.54 Å, all at 3.35 Å, all at 4.28 Å and all at 5.94 Å", "energy_meV_per_magnetic_atom": 10.7}]}, "structure": {"cell": {"a": 8.404, "b": 11.4, "c": 14.388}, "sites": [["Na", "8i", 0, 0, 0.1696], ["Ba", "8f", 0.25, 0.25, 0.25], ["Ba", "8h", 0, 0.2684, 0], ["Cu", "8g", 0.1906, 0, 0], ["Cu", "16n", 0.1514, 0, 0.3513], ["O", "16m", 0, 0.1166, 0.311], ["O", "32p", 0.2016, 0.1111, 0.0921]], "relaxed_in": "r²SCAN", "starting_structure": "a measured one from the Crystallography Open Database"}, "ground_state": {"method": "r²SCAN", "program": "dft", "energy_above_hull_meV_per_atom": 0}, "notes_on_the_results": {"notes": ["By their coarse meshes of k-points, the list's energies can be several meV off.", "Spins are parallel out to 2.54 Å, and opposed in all of the Cu2–Cu2 pairs at 3.35 Å and in all at 4.28 Å. The spins form alternating (012) layers, 3.0 Å apart.", "This is the lowest state found from 18 collinear starts. The list's distances and energies, per magnetic atom, are from rougher runs with fewer k-points, on the structure relaxed from parallel spins. With the full k-points, and relaxed only where that promised a gain, this state lies 3.9 meV per magnetic atom below parallel spins. Relaxing this order promised next to no gain, so its structure is the one to which the parallel start relaxed. The list leaves out further states, from −1.5 up. The atoms that count as magnetic here are 2/3 of the Cu.", "Without a U, the gap in r²SCAN of a compound with moments on an open d shell can be several times too narrow."]}}